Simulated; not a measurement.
{"formula": "BaLaAg3", "space_group": "Cmcm", "property": "relaxed structure and formation energy", "method": {"name": "r²SCAN", "program": "dft", "known_error": "On alloys and other crystals with few anions or none in our tests, it missed measured formation enthalpies by 0.05 eV per atom and volumes by 1.5% on average. Its competing phases and elements may have used any of our builds. Put on one zero, their energies agreed within 0.13 meV per atom in nine of ten, but about one magnetic run in fifty ended in another state."}, "notes": ["A learned potential took the relaxation's first steps, and DFT finished it. No distortion of lower symmetry was looked for, except any that an order of spins or orbitals brings, so the crystal may be unstable against one.", "The hull is built from a list of measured and predicted phases of these elements, in the same method. Most of those were relaxed by a learned potential and then loosely by DFT, which in a few left the potential's cell as it was.", "In our tests the cohesive energies of 22 transition metals missed by 0.4 eV per atom on average, and a compound carries its elements' errors in proportion.", "The states at the Fermi level are averaged over about 0.1 eV.", "A label such as Ag1 counts that element's sites, in the structure's order.", "The formation energy is relative to bcc Ba, double hcp La and fcc Ag.", "Our list of phases has no other structure of this formula, so none was compared."], "caution": "Some of these results are doubtful; see the notes after them.", "structure": {"cell": {"a": 4.202, "b": 29.188, "c": 4.771}, "sites": [["Ba", "4c", 0, 0.0735, 0.25], ["La", "4c", 0, 0.7928, 0.25], ["Ag", "4c", 0, 0.3776, 0.25], ["Ag", "4c", 0, 0.4748, 0.25], ["Ag", "4c", 0, 0.6777, 0.25]], "relaxed_in": "r²SCAN", "before_relaxation": {"source": "a calculated one from the Alexandria database", "space_group": "Cmcm", "cell": {"a": 4.15, "b": 29.338, "c": 4.886}, "sites": [["Ba", "4c", 0, 0.0747, 0.25], ["La", "4c", 0, 0.7921, 0.25], ["Ag", "4c", 0, 0.3764, 0.25], ["Ag", "4c", 0, 0.4746, 0.25], ["Ag", "4c", 0, 0.68, 0.25]]}}, "values": {"formation_energy_eV_per_atom": -0.258, "energy_above_hull_meV_per_atom": 29, "cohesive_energy_eV_per_atom": 3.17, "band_gap_eV": 0.0, "states_at_fermi_level_per_eV_per_atom": 0.62, "unenhanced_sommerfeld_coefficient_mJ_per_K2_per_mol_of_atoms": 1.46, "density_g_per_cm3": 6.81, "volume_Å3_per_atom": 29.26, "magnetic_order": "ferromagnetic", "kind_of_order_is_decided_in_this_method": false, "net_moment_μB_per_formula_unit": 0.41, "dimensions_of_bonding": 3, "is_polar": false, "nearest_neighbours_Å": {"Ag–Ag": 2.8, "La–Ag": 3.25, "Ba–Ag": 3.48}, "neighbours": {"Ba": "12 Ag (8 at 3.48, 2 at 3.57 and 2 at 3.70 Å)", "La": "7 Ag (2 at 3.25, 4 at 3.29 and 1 at 3.36 Å) and 4 La at 4.04 Å", "Ag1": "3 Ag (1 at 2.84 and 2 at 2.88 Å), 2 La at 3.25 Å and 4 Ba at 3.48 Å", "Ag2": "3 Ag (2 at 2.80 and 1 at 2.84 Å) and 6 Ba (4 at 3.48 and 2 at 3.57 Å)", "Ag3": "2 Ag at 2.88 Å (112° apart), 5 La (4 at 3.29 and 1 at 3.36 Å) and 2 Ba at 3.70 Å"}, "lowest_mixture_of_other_formulas": [{"formula": "LaAg2", "space_group": "Imma", "share_of_atoms": 0.6, "formation_energy_eV_per_atom": -0.3, "structure_is_from": "the Materials Project"}, {"formula": "BaAg", "space_group": "Pnma", "share_of_atoms": 0.4, "formation_energy_eV_per_atom": -0.267, "structure_is_from": "the Materials Project"}], "energy_above_that_mixture_meV_per_atom": 29}, "notes_on_the_results": {"notes": ["The magnetic order is undecided, since a rougher run with opposed spins, which are slight within the atomic spheres, ended near or below parallel spins and wasn't followed up. DFT often gives a metal weak moments that the real one lacks, so this one's may not be real."]}, "run_times": {"relaxation_and_ground_state": ["The learned potential PET-MAD, first guess at the structure, which DFT may not use (10 atoms): 25 s on 4 vCPUs (AMD EPYC).", "r²SCAN single point, 5 runs (10 atoms): from 20 s (120 k-points, light settings) to 95 s (120 k-points, spin-polarised, light settings) on 4 vCPUs (Intel Xeon), summing to 4.0 min.", "r²SCAN single point, 11 runs: from 7 s (10 atoms, 432 k-points) to 5.6 min (40 atoms, 60 k-points, spin-polarised, light settings) on 16 vCPUs, summing to 13 min.", "r²SCAN relaxation (10 atoms, 160 k-points, spin-polarised, 5 steps): 54 s on 16 vCPUs (Intel Xeon).", "r²SCAN single point with band energies (10 atoms, 432 k-points, bands at 177 k-points, spin-polarised): 64 s on 16 vCPUs (Intel Xeon).", "Together these used 4.2 vCPU-hours."]}}